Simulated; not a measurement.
{"formula": "PdS", "space_group": "P4_2/m", "property": "relaxed structure and ground state", "method": {"name": "PBE", "program": "VASP 6.6.1", "in_general": "The crystal is relaxed with density functional theory in VASP, a plane-wave PAW code, using PBE, a GGA functional, with spin. DFT starts from a learned potential's guess (PET-MAD or PET-OMat) where that lies near the starting structure, and from the starting structure too where the guess goes far. A few collinear magnetic orders are tried wherever a moment survives, and the relaxation keeps the starting symmetry unless such an order lowers it. All this is at 0 K, for perfectly ordered crystals, without zero-point energy, spin–orbit coupling, a Hubbard U or long-range dispersion forces. VASP gives the energies, forces and stresses, and our own optimiser moves the atoms and the cell, with the stress corrected for the finite cutoff."}, "values": {"volume_Å3_per_atom": 17.69, "density_g_per_cm3": 6.5, "formation_energy_eV_per_atom": -0.375, "band_gap_eV": 0.0, "magnetic_order": "none"}, "structure": {"cell": {"a": 6.514, "c": 6.67}, "sites": [["Pd", "2c", 0, 0.5, 0], ["Pd", "2e", 0, 0, 0.25], ["Pd", "4j", 0.4693, 0.257, 0], ["S", "8k", 0.1933, 0.3075, 0.2277]], "relaxed_in": "PBE", "starting_structure": "a measured one from the Crystallography Open Database", "before_relaxation": {"space_group": "P4_2/m", "cell": {"a": 6.429, "c": 6.611}, "sites": [["Pd", "2c", 0, 0.5, 0], ["Pd", "2e", 0, 0, 0.25], ["Pd", "4j", 0.4678, 0.2571, 0], ["S", "8k", 0.1936, 0.3075, 0.229]]}}, "measured": ["Measured at an unlisted temperature: a = 6.429 Å and c = 6.611 Å (Brese et al., Acta Crystallographica C, 1985; COD 9013399). The relaxed volume is 3.6% larger. In the measured cell, the relaxed fractional coordinates put every atom within 0.01 Å of its measured place."], "notes_on_the_results": {"notes": ["Relaxed PdS: space group P4_2/m, 16 atoms in the primitive cell, 17.69 Å³ per atom, 6.50 g/cm³", "Neighbours: Pd1 has 4 S at 2.34 Å [PdS₄ square, angles 81 to 99°]. Pd2 has 4 S at 2.37 Å [PdS₄ square]. Pd3 has 4 S (2 at 2.36 and 2 at 2.38 Å) [PdS₄ square, angles 79 to 100°]. S has 4 Pd at 2.34 to 2.38 Å. The shortest Pd–Pd distance is 3.19 Å.", "Formation energy: −0.375 eV per atom, from fcc Pd (space group Fm-3m, ferromagnetic in PBE, unlike the real metal) and orthorhombic S₈ (space group Fddd).", "Magnetism: no moments. No lower state came from starting with parallel spins.", "Band gap (PBE): none, or under 0.05 eV, as the valence and conduction bands touch or nearly do. They are at most 0.02 eV apart, and the search goes no further. The density of states at the Fermi level, averaged over about 0.1 eV, is 0.02 per eV per atom."]}, "run_times": {"this_calculation": ["VASP, PBE single point, 4 runs (16 atoms): from 44 s (3×3×3 k-mesh, spin-polarised, light settings) to 2.1 min (96 k-points, light settings) on 32 vCPUs, summing to 5.1 min.", "The learned potential PET-OMat, finite-difference Hessian to precondition DFT's relaxation (16 atoms): 12 s on 4 vCPUs (Intel Xeon).", "VASP, PBE relaxation (16 atoms, 96 k-points, 3 steps): 2.0 min on 32 vCPUs (Intel Xeon).", "VASP, PBE single point with band energies (16 atoms, 144 k-points, bands at 301 k-points): 10 min on 32 vCPUs (AMD EPYC).", "Together these used 9.3 vCPU-hours."]}}